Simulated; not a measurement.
{"formula": "ZnSe", "space_group": "F-43m", "property": "a dopant's or impurity's charge states, levels and formation energy", "of": {"defect": "Fe on Zn's site"}, "series": ["Guests on Zn's site in ZnSe (F-43m)", "Fe on Zn's site in different crystals"], "results": {"r²SCAN": {"method": {"name": "r²SCAN supercell at one k-point, searched from several starting structures in PBEsol, corrected for its size, and set against HSE06's band edges, with the energies of the states that are stable or nearly so from a larger supercell of 128 atoms", "program": "VASP 6.6.1 for the supercells and the alignment of the band edges, and our DFT code for the host's permittivities, gap in HSE06 and competing phases, with our own scripts for the search, the relaxations and the size correction", "known_error": "As it's run here, against 45 measured levels of 3d metals on a site (19 in Si or Ge), this method was 0.21 eV off on average, or 17% of the gap (101% at worst), and mostly too high, where guessing mid-gap is 24% off. Any that it didn't find in the gap (8) count as at its edge. That missed our pass mark, since it often mistook the change from one guest to another. As it's run here, 30 levels of 3d metals were 0.19 eV from measured ones on average, or 22% of their mean depth, and mostly too high. Any that it didn't find in the gap (1) count as at its edge. The tests of the method as it's run here weren't blind: the calculation, and our rules for which values count, were refined after results on those cases had been seen, though nothing was fitted to them. With earlier builds and no larger supercell, a blind test passed our mark on 28 levels of Ti to Cu, nearly all in tetrahedral semiconductors, whose depths were 0.18 eV from measured ones on average (21% of the mean depth), though both in gaps of over 3.5 eV were 0.8 eV too high. Formation energies were checked only for 8 interstitial 3d metals in Si, and were 0.43 eV (16%) from measured ones on average, and mostly too low.", "formation_energies": "They are VASP's, all lowered by 0.02 eV, which is our DFT code's difference from it on single points at a charge of 0, each with its own elements. That is because VASP's PAW files here are lighter."}, "values": {"host_band_gap_in_HSE06_eV": 2.42, "stable_charges": [1, 0, -1], "transition_levels": [{"charges": "+1/0", "above_valence_band_eV": 0.76, "below_conduction_band_eV": 1.66}, {"charges": "0/-1", "above_valence_band_eV": 2.38, "below_conduction_band_eV": 0.04}], "formation_energy_with_fermi_level_at_valence_band_top_eV": {"+1": -0.43, "0": 0.33, "-1": 2.71}, "formation_energy_with_fermi_level_in_mid_gap_eV": 0.33, "growth_for_these_energies": {"favours_the_defect": "most", "chemical_potentials_from_elements_at_0_K_eV": {"Fe": -0.28, "Zn": -1.15}, "in_equilibrium_with": ["solid FeSe from the Materials Project"]}, "unpaired_electrons": {"+1": 5, "0": 4, "-1": 3}, "capture_of_a_carrier": {"charge_before": 1, "captures": "electron", "zero_phonon_line_eV": 1.66, "relaxation_energy_eV": 0.22, "mean_phonon_energy_meV": 24, "huang_rhys_factor": 9.1, "classical_barrier_to_nonradiative_capture_eV": 2.38, "emission_peak_if_radiative_eV": 1.44, "emission_width_at_300_K_eV": 0.26}}, "bader_charges": {"method": "Bader's partition of r²SCAN's density in our DFT code, on VASP's structures and spins, in units of e. They are usually much smaller than formal charges.", "by_the_cell's_charge": {"+1": {"guest": 1.14, "atom_that_it_replaces": 0.84, "nearest_neighbours": [{"element": "Se", "count": 4, "mean_charge": -0.82, "in_the_perfect_crystal": -0.84}]}, "0": {"guest": 0.98, "atom_that_it_replaces": 0.84, "nearest_neighbours": [{"element": "Se", "count": 4, "mean_charge": -0.87, "in_the_perfect_crystal": -0.84}]}, "−1": {"guest": 0.64, "atom_that_it_replaces": 0.84, "nearest_neighbours": [{"element": "Se", "count": 4, "mean_charge": -0.87, "in_the_perfect_crystal": -0.84}]}}}, "second_code": {"method": "Our DFT code repeated the stable states in r²SCAN as single points on VASP's structures and spins, with its own PAW files and its own energies of the elements. It then searched each for a lower electronic state, with the spin free and the atoms held. The structures, the band edges, any change in a larger supercell and any hydrogen-like estimate are taken from the first calculation, so those aren't checked.", "levels_above_valence_band": {"(+1/0)": {"VASP_eV": 0.76, "dft_eV": 0.76, "difference_as_percent_of_the_gap": -0.2}, "(0/−1)": {"VASP_eV": 2.38, "dft_eV": 2.41, "difference_as_percent_of_the_gap": 1.0}}, "formation_energy_from_the_elements_in_mid_gap": {"VASP_eV": 1.21, "dft_eV": 1.2, "difference_as_percent": -1.3}, "search_by_charge": {"+1": "It found no state more than 0.05 eV lower.", "0": "It found no state more than 0.05 eV lower.", "−1": "It found no state more than 0.05 eV lower."}}}, "HSE06": {"method": {"name": "HSE06 supercell at one k-point, with the atoms relaxed from where r²SCAN left them after a search in PBEsol, and corrected for its size, with r²SCAN's changes of energy in a larger supercell of 128 atoms", "program": "Our DFT code, after the semilocal runs in VASP 6.6.1, with our own scripts for the search, the relaxations and the size correction", "known_error": "As it's run here, against 45 measured levels of 3d metals on a site (19 in Si or Ge), this method was 0.18 eV off on average, or 16% of the gap (101% at worst), where guessing mid-gap is 24% off. Any that it didn't find in the gap (7) count as at its edge. That missed our pass mark, since it often mistook the change from one guest to another. As it's run here, 30 levels of 3d metals were 0.18 eV from measured ones on average, or 21% of their mean depth. Any that it didn't find in the gap (5) count as at its edge. The tests of the method as it's run here weren't blind: the calculation, and our rules for which values count, were refined after results on those cases had been seen, though nothing was fitted to them."}, "values": {"host_band_gap_eV": 2.42, "stable_charges": [1, 0], "transition_levels": [{"charges": "+1/0", "above_valence_band_eV": 0.31, "below_conduction_band_eV": 2.12}], "capture_of_a_carrier": {"charge_before": 1, "captures": "electron", "zero_phonon_line_eV": 2.12, "relaxation_energy_eV": 0.25, "mean_phonon_energy_meV": 25, "huang_rhys_factor": 9.8, "classical_barrier_to_nonradiative_capture_eV": 3.51, "emission_peak_if_radiative_eV": 1.87, "emission_width_at_300_K_eV": 0.28}}}, "DD-RSH-CAM": {"method": {"name": "DD-RSH-CAM supercell at one k-point, with the atoms relaxed from where r²SCAN left them after a search in PBEsol, and corrected for its size, with r²SCAN's changes of energy in a larger supercell of 128 atoms", "program": "Our DFT code, after the semilocal runs in VASP 6.6.1, with our own scripts for the search, the relaxations and the size correction", "known_error": "As it's run here, against 42 measured levels of 3d metals on a site (19 in Si or Ge), this method was 0.23 eV off on average, or 19% of the gap (89% at worst), where guessing mid-gap is 24% off. Any that it didn't find in the gap (7) count as at its edge. That missed our pass mark, since it often mistook the change from one guest to another. It gave no value for 3 more. As it's run here, 27 levels of 3d metals were 0.44 eV from measured ones on average, or 51% of their mean depth. We count that as a miss. Any that it didn't find in the gap (7) count as at its edge. It gave no value for 3 more, which may be the harder ones. The tests of the method as it's run here weren't blind: the calculation, and our rules for which values count, were refined after results on those cases had been seen, though nothing was fitted to them."}, "values": {"host_band_gap_eV": 3.08, "stable_charges": [1, 0], "transition_levels": [{"charges": "+1/0", "above_valence_band_eV": 0.6, "below_conduction_band_eV": 2.48}], "capture_of_a_carrier": {"charge_before": 1, "captures": "electron", "zero_phonon_line_eV": 2.48, "relaxation_energy_eV": 0.3, "mean_phonon_energy_meV": 27, "huang_rhys_factor": 11.4, "classical_barrier_to_nonradiative_capture_eV": 3.91, "emission_peak_if_radiative_eV": 2.18, "emission_width_at_300_K_eV": 0.31}}}}, "agreement": "The functionals r²SCAN, HSE06 and DD-RSH-CAM agree that this defect can turn positive (a donor level), but not on whether it can also turn negative (an acceptor level): in r²SCAN it is stable at a charge of +1, 0 and −1; in HSE06 and DD-RSH-CAM at +1 and 0. A level counts here however deep it is, and needn't dope the crystal. The one level that can be compared is (+1/0): r²SCAN, HSE06 and DD-RSH-CAM put it 31%, 13% and 19% of the way up their gaps, and differ by 18% of the gap. These results aren't independent: the hybrids start from r²SCAN's structures and spins, or from each other's, and try no other charge, and r²SCAN takes HSE06's band edges.", "formation_energy_from_the_elements_in_mid_gap": {"about": "The guest comes from its element at 0 K, and any atom that it replaces returns to its own, so no compound limits their chemical potentials. The Fermi level is in the middle of HSE06's gap, and each method has its own lowest charge there. The elements have r²SCAN's structures and magnetic orders in each method, but for weak moments and moves worth under 0.05 eV, and any change that r²SCAN found in a larger supercell is added in each. Unless it's noted otherwise, the r²SCAN and rev-vdW-DF2 values are VASP's, shifted by our DFT code's difference from it on single points in r²SCAN. The HSE06 value comes from the same code and supercells as its levels, with no dispersion forces. The rev-vdW-DF2 value comes from single points in VASP on r²SCAN's structures and spins, at each charge within 0.5 eV of the lowest in r²SCAN. HSE06's and rev-vdW-DF2's formation energies haven't been checked against measurements. HSE06's value rests on elemental Fe, and a hybrid is poorly suited to a magnetic metal.", "r²SCAN": {"program": "VASP, shifted towards our DFT code", "charge": 0, "energy_eV": 1.2}, "HSE06": {"program": "our DFT code", "charge": 0, "energy_eV": 0.41, "by_charge_with_fermi_level_at_valence_band_top_eV": {"+1": 0.11, "0": 0.41}}, "rev-vdW-DF2": {"program": "VASP, shifted towards our DFT code", "charge": 0, "energy_eV": 1.58}, "agreement": {"on_the_sign": "they agree", "spread_eV": 1.17, "spread_as_percent_of_the_mean_size": 110}}, "explaining_quantities": {"about": "These are for the first supercell, and the charges that came out stable, except those whose energy is only an estimate. Each functional relaxes from the last one's structure, and stops once it's predicted to gain under 8 meV more (16 in r²SCAN, after its first step), so distances may be a few hundredths of an Å off its own minimum, or still the last one's. One k-point can split bonds that should be equal, by as much as 6% for a soft centre in a narrow gap, and so a splitting of that size doesn't show a real distortion. A guest's move off its site may be false too. Orbitals are Kohn–Sham ones at the supercell's one k-point, which misses the band edges, and count from that functional's own valence-band top with no correction for the cell's charge, so they aren't transition levels. The nearest atoms needn't all be bonded.", "host_band_edges_on_r²SCAN's_structure_with_the_mean_potentials_aligned": {"r²SCAN": {"valence_band_top_eV": 0.0, "conduction_band_bottom_eV": 1.86}, "HSE06": {"valence_band_top_eV": -0.34, "conduction_band_bottom_eV": 2.08}}, "host_static_permittivity_in_r²SCAN_principal_values": [9.5, 9.5, 9.5], "r²SCAN": {"moments_and_shares": "within VASP's atomic spheres", "nearest_atoms_of_the_replaced_atom_Å": {"Se": [2.45, 2.45, 2.46, 2.46]}, "by_charge": {"+1": {"nearest_atoms_Å": {"Se": [2.42, 2.42, 2.44, 2.44]}, "guest_off_its_site_Å": 0.02, "largest_move_of_a_host_atom_Å": 0.05, "the_cell's_moment_μB": 5, "moment_on_the_guest_μB": 3.73, "highest_filled_orbital": {"eV": -0.09, "percent_on_the_guest": 2}, "lowest_empty_orbital": {"eV": 0.7, "percent_on_the_guest": 87}}, "0": {"nearest_atoms_Å": {"Se": [2.46, 2.47, 2.47, 2.47]}, "guest_off_its_site_Å": 0.03, "largest_move_of_a_host_atom_Å": 0.03, "the_cell's_moment_μB": 4, "moment_on_the_guest_μB": 3.44, "highest_filled_orbital": {"eV": 0.78, "percent_on_the_guest": 90}, "lowest_empty_orbital": {"eV": 1.65, "percent_on_the_guest": 91}}, "-1": {"nearest_atoms_Å": {"Se": [2.43, 2.43, 2.44, 2.44]}, "guest_off_its_site_Å": 0.02, "largest_move_of_a_host_atom_Å": 0.04, "the_cell's_moment_μB": 3, "moment_on_the_guest_μB": 2.75, "highest_filled_orbital": {"eV": 2.2, "percent_on_the_guest": 90}, "lowest_empty_orbital": {"eV": 2.96, "percent_on_the_guest": 2}}}}, "HSE06": {"moments_and_shares": "Hirshfeld's and Voronoi's, in our DFT code", "nearest_atoms_of_the_replaced_atom_Å": {"Se": [2.45, 2.45, 2.46, 2.46]}, "by_charge": {"+1": {"no_atom_moved_in_this_functional": true, "nearest_atoms_Å": {"Se": [2.42, 2.42, 2.44, 2.44]}, "guest_off_its_site_Å": 0.02, "largest_move_of_a_host_atom_Å": 0.05, "the_cell's_moment_μB": 5, "moment_on_the_guest_μB": 3.96, "highest_filled_orbital": {"eV": -0.15, "percent_on_the_guest": 1}, "lowest_empty_orbital": {"eV": 1.59, "percent_on_the_guest": 63}}, "0": {"no_atom_moved_in_this_functional": true, "nearest_atoms_Å": {"Se": [2.46, 2.47, 2.47, 2.47]}, "guest_off_its_site_Å": 0.03, "largest_move_of_a_host_atom_Å": 0.03, "the_cell's_moment_μB": 4, "moment_on_the_guest_μB": 3.61, "highest_filled_orbital": {"eV": -0.05, "percent_on_the_guest": 3}, "lowest_empty_orbital": {"eV": 3.1, "percent_on_the_guest": 78}}}}, "DD-RSH-CAM": {"moments_and_shares": "Hirshfeld's and Voronoi's, in our DFT code", "nearest_atoms_of_the_replaced_atom_Å": {"Se": [2.45, 2.45, 2.46, 2.46]}, "by_charge": {"+1": {"no_atom_moved_in_this_functional": true, "nearest_atoms_Å": {"Se": [2.42, 2.42, 2.44, 2.44]}, "guest_off_its_site_Å": 0.02, "largest_move_of_a_host_atom_Å": 0.05, "the_cell's_moment_μB": 5, "moment_on_the_guest_μB": 4.3, "highest_filled_orbital": {"eV": -0.17, "percent_on_the_guest": 0}, "lowest_empty_orbital": {"eV": 2.75, "percent_on_the_guest": 69}}, "0": {"nearest_atoms_Å": {"Se": [2.5, 2.5, 2.5, 2.5]}, "guest_off_its_site_Å": 0.02, "largest_move_of_a_host_atom_Å": 0.06, "the_cell's_moment_μB": 4, "moment_on_the_guest_μB": 3.78, "highest_filled_orbital": {"eV": -0.09, "percent_on_the_guest": 1}, "lowest_empty_orbital": {"eV": 4.21, "percent_on_the_guest": 2}}}}}, "structure": {"host": {"relaxed_in": "r²SCAN", "relaxed_by": "our DFT code", "cell": {"a": 5.667}, "sites": [["Zn", "4a", 0, 0, 0], ["Se", "4c", 0.25, 0.25, 0.25]], "starting_structure": "a measured one from the Crystallography Open Database"}, "defect_in_r²SCAN": {"supercell_vectors_Å": [[-8.5, 0.0, 8.5], [0.0, 8.5, 8.5], [-8.5, 8.5, 0.0]], "the_16_nearest_atoms_from_the_guest_by_charge_Å": {"+1": [["Se", -1.39, 1.41, -1.39], ["Se", 1.39, 1.42, 1.39], ["Se", 1.41, -1.4, -1.41], ["Se", -1.41, -1.4, 1.41], ["Zn", 2.85, -2.83, 0.03], ["Zn", 0.03, -2.83, 2.86], ["Zn", -0.03, -2.83, -2.86], ["Zn", -2.86, -2.83, -0.04], ["Zn", 2.85, 0.0, 2.85], ["Zn", -2.86, 0.06, 2.85], ["Zn", -2.85, 0.0, -2.85], ["Zn", 2.85, 0.06, -2.86], ["Zn", -0.04, 2.88, 2.85], ["Zn", 2.85, 2.88, -0.04], ["Zn", -2.86, 2.88, 0.03], ["Zn", 0.03, 2.88, -2.86]], "0": [["Se", 1.44, -1.4, -1.42], ["Se", -1.45, -1.4, 1.42], ["Se", -1.43, 1.43, -1.42], ["Se", 1.43, 1.44, 1.41], ["Zn", 0.0, -2.81, 2.83], ["Zn", 0.0, -2.81, -2.84], ["Zn", 2.84, -2.82, 0.0], ["Zn", -2.85, -2.81, -0.01], ["Zn", 2.84, 0.03, 2.84], ["Zn", -2.84, 0.04, 2.84], ["Zn", 2.84, 0.03, -2.84], ["Zn", -2.84, 0.03, -2.84], ["Zn", -0.01, 2.86, 2.83], ["Zn", 0.0, 2.86, -2.84], ["Zn", -2.84, 2.86, 0.0], ["Zn", 2.83, 2.87, -0.01]], "-1": [["Se", 1.41, -1.4, -1.41], ["Se", -1.41, -1.4, 1.41], ["Se", 1.4, 1.42, 1.41], ["Se", -1.41, 1.42, -1.4], ["Zn", -0.03, -2.8, 2.81], ["Zn", 2.81, -2.8, -0.03], ["Zn", -2.82, -2.8, 0.03], ["Zn", 0.03, -2.8, -2.82], ["Zn", 2.81, -0.02, -2.82], ["Zn", 2.81, 0.05, 2.81], ["Zn", -2.82, -0.02, 2.82], ["Zn", -2.82, 0.05, -2.82], ["Zn", 2.81, 2.83, 0.03], ["Zn", 0.03, 2.84, 2.81], ["Zn", -0.04, 2.84, -2.82], ["Zn", -2.82, 2.84, -0.03]]}}}, "notes": {"on all the methods": ["Charges from +2 to −2 were calculated, in a supercell of 54 atoms whose images lie 12.0 Å apart. There, at one mean-value k-point, away from Γ, VASP relaxed 37 defect structures with PBEsol, and then, with r²SCAN, the best at each charge that the defect held. A relaxation stops, often at its first step in the second functional, once it is predicted to gain under 4 meV more in the first or 8 meV in the second (16 after its first step), and that gain is counted. One that runs out of steps may have up to 50 meV left. The size correction (after Kumagai and Oba) uses a static permittivity of 9.5. Of the structures in PBEsol, 12 began from random distortions, at charges of +1, 0 and −1. Where PBEsol left other forms near the best there, the lowest few were relaxed in r²SCAN too. That stage found no clearly lower state that is counted.", "An electron that might trap itself beside it wasn't sought.", "Only the nearest neighbours are listed, so longer bonds may be left out.", "Every value leaves out spin–orbit coupling, which in r²SCAN narrows the host's gap by 0.12 eV (7%).", "The host was relaxed with its symmetry kept. On a coarser k-mesh that both codes took, VASP's gap with the supercell's PAW files differs from our DFT code's in HSE06 by −0.020 eV (−0.8%), and in DD-RSH-CAM by −0.033 eV (−1.1%).", "DD-RSH-CAM's share of exact exchange comes from the electronic permittivity in r²SCAN, and wasn't made self-consistent. Fitted to the screening in the random-phase approximation on r²SCAN's bands, its inverse range is 1.23 Å⁻¹.", "The search can still miss a lower structure. In 91 settled defects of a random sample, twelve further random starting structures at each charge that they held lowered the least energy at some Fermi level by over 0.1 eV in 11, in r²SCAN's first supercell. The median of those falls was 0.4 eV (17% of the gap), and the largest 1.9 eV. Counting unstable charges too, 27 of 424 states fell by over 0.1 eV. This record's values include no such further random structures.", "To scale any error here, 0.1 eV is 4.1% of this crystal's gap in HSE06. The tests and other runs of ours that the methods' notes cite mostly used earlier builds of the programs."], "on r²SCAN": ["Aligned by the mean electrostatic potential, HSE06's valence-band top lies 0.34 eV below r²SCAN's, and its conduction-band bottom 0.22 eV above r²SCAN's, whose gap is 1.86 eV with the supercell's settings. Unless it is said below, a deep level stays put while those edges move, so its depth changes by that edge's shift.", "With r²SCAN, VASP also relaxed the states that are stable or nearly so in a larger supercell, of 128 atoms whose images lie 16.0 Å apart, and corrected them likewise. That changed their energies by −0.01 eV at +1, +0.01 eV at 0 and 0.00 eV at −1. The results include those changes, while the structures and the relaxation that follows a capture are the first cell's. Any other charge takes the change of the nearest one that was repeated. Counting from the valence-band top, the first cell alone gave (+1/0) at 0.75 eV; (0/−1) at 2.39 eV.", "At a charge of 0, with four unpaired electrons and 93% of the atoms' spin on one Fe, it has 4 Se at 2.47 Å, where Zn had 4 Se at 2.45 Å. At a charge of −1, with three unpaired electrons and 98% of the atoms' spin on one Fe, it has 4 Se at 2.44 Å, where Zn had 4 Se at 2.45 Å. At a charge of +1, with five unpaired electrons and 83% of the atoms' spin on one Fe, it has 4 Se at 2.43 Å, where Zn had 4 Se at 2.45 Å.", "At a charge of +1 the defect can capture an electron from the conduction-band bottom, which frees 1.66 eV. The atoms then move, by 1.4 amu^½ Å in mass-weighted distance, and give 0.22 eV to phonons, so the emission peaks at 1.44 eV. Of that relaxation, 0.09 eV is the correction for the cell's size, mostly for the ions' polarisation beyond it. The motion and its forces are only those within the cell. By the forces that set off that motion, the phonons' mean energy is 24 meV, and so the Huang–Rhys factor is 9.1. That makes the band 0.17 eV wide at half its height in the cold, and 0.26 eV at 300 K. The two states' parabolas cross 2.4 eV up, which is the classical barrier to capture without light. Any error in HSE06's gap passes into these energies. Stiff modes rule the phonons' mean energy, so the Huang–Rhys factor is a lower bound. This isn't the light of a transition within Fe's own d or f shells, which wasn't calculated. In our tests of an earlier version of this method in GaN, emission peaks were 0.15 to 0.9 eV too low, or 4 to 26% of its gap.", "Where Fe has a partly filled d or f shell, its levels are less sure, since r²SCAN misplaces such a shell.", "No formation energy is given at a charge of +2, where the spin that lay lowest in PBEsol had some of its charge in a band, so that the one that was kept may be an excited state.", "With the Fermi level less than 0.43 eV above the valence-band top its energy is below zero, so it would form until it had pushed the Fermi level back.", "The level (0/−1) lies inside r²SCAN's own conduction band, and would leave the gap if it moved with that edge to HSE06's. The level (0/−1) lies so near the conduction-band bottom that the charge −1 may not be stable. HSE06 often makes so wide a gap too narrow, by a few tenths of an eV or, in the widest, by over 2 eV, so levels may lie further from one edge or both than is given, and one just inside the true gap may be missed. The edges' error also passes into the formation energies of charged states, and of those with a shallow or localised carrier.", "The chemical potentials rest on energies at 0 K in r²SCAN, by our DFT code, of the elements, the host and any competing phases, each relaxed within its symmetry and searched for lower magnetic states in small cells. Those phases were picked from lists of known and predicted crystals by earlier calculations and learned potentials' estimates, so one may have been missed. Unmeasured cells that seem to be only the host with a little of the guest weren't counted.", "The formation energy depends only on the difference between the two chemical potentials, and other pairs may give the same."], "on HSE06": ["Our DFT code then relaxed the perfect cell and five of the defect's structures in HSE06, on the same lattice. The perfect cell's atoms hardly moved. The valence-band top is the perfect cell's highest level, moved by HSE06's step from its k-point to the true top, and the gap of 2.4 eV is HSE06's by our DFT code.", "At each structure's end our DFT code searched for a lower electronic state, with the net spin free. The atoms were held in that search, so it can miss a state that is lower only once they have moved. At a charge of +2 it found a state 1.53 eV lower, with a net moment of 4.0 μB, which isn't counted, since a carrier is in a band or a wide orbital there, which gains too much by exchange with itself in so small a cell.", "With r²SCAN, VASP also relaxed the states that are stable or nearly so in a larger supercell, of 128 atoms whose images lie 16.0 Å apart, and corrected them likewise. That changed their energies by −0.01 eV at +1, +0.01 eV at 0 and 0.00 eV at −1. HSE06 wasn't run in that cell, and its energies at those charges are given the same changes. Any other charge takes the change of the nearest one that was repeated.", "As the Fermi level rises through the gap, the defect's charge goes from +1 to 0. (+1/0) lies 0.31 eV above the valence-band top and 2.12 eV below the conduction-band bottom. No negative state was found to be stable in the gap (though the crossing (0/−1) lies only 0.27 eV inside the conduction band).", "Counting from the valence-band top, the study from r²SCAN's energies, in the same gap, has (+1/0) at 0.76 eV; (0/−1) at 2.38 eV.", "At a charge of 0, with four unpaired electrons and 90% of the atoms' spin on one Fe, it has 4 Se at 2.47 Å, where Zn had 4 Se at 2.45 Å. At a charge of +1, with five unpaired electrons and 79% of the atoms' spin on one Fe, it has 4 Se at 2.43 Å, where Zn had 4 Se at 2.45 Å.", "The defect's own relaxation in HSE06 gained 0.01 eV at +2, 0.00 eV at +1, 0.00 eV at 0 and 0.00 eV at −1.", "At a charge of +1 the defect can capture an electron from the conduction-band bottom, which frees 2.12 eV. The atoms then move, by 1.4 amu^½ Å in mass-weighted distance, and give 0.25 eV to phonons, so the emission peaks at 1.87 eV. Of that relaxation, 0.09 eV is the correction for the cell's size, mostly for the ions' polarisation beyond it. The motion and its forces are only those within the cell. By the forces that set off that motion, the phonons' mean energy is 25 meV, and so the Huang–Rhys factor is 9.8. That makes the band 0.19 eV wide at half its height in the cold, and 0.28 eV at 300 K. The two states' parabolas cross 3.5 eV up, which is the classical barrier to capture without light. Any error in HSE06's gap passes into these energies. Stiff modes rule the phonons' mean energy, so the Huang–Rhys factor is a lower bound. This isn't the light of a transition within Fe's own d or f shells, which wasn't calculated. This hybrid's light, as it's calculated here, wasn't checked against measurement.", "Where Fe has a partly filled d or f shell, its levels are less sure, since its starting structures and spins come from semilocal functionals, and a hybrid too can misplace such a shell.", "HSE06 often makes so wide a gap too narrow, by a few tenths of an eV or, in the widest, by over 2 eV, so levels may lie further from one edge or both than is given, and one just inside the true gap may be missed."], "on DD-RSH-CAM": ["Our DFT code then relaxed the perfect cell and five of the defect's structures in DD-RSH-CAM, on the same lattice. The perfect cell's atoms hardly moved. The valence-band top is the perfect cell's highest level, moved by DD-RSH-CAM's step from its k-point to the true top, and the gap of 3.1 eV is DD-RSH-CAM's by our DFT code. DD-RSH-CAM's share of exact exchange falls from 100% at short range to 16% at long range, which is the inverse of the crystal's electronic permittivity, and is half way between at 0.4 Å.", "At each structure's end our DFT code searched for a lower electronic state, with the net spin free. The atoms were held in that search, so it can miss a state that is lower only once they have moved. For the states that count it found none more than 0.03 eV lower.", "With r²SCAN, VASP also relaxed the states that are stable or nearly so in a larger supercell, of 128 atoms whose images lie 16.0 Å apart, and corrected them likewise. That changed their energies by −0.01 eV at +1, +0.01 eV at 0 and 0.00 eV at −1. DD-RSH-CAM wasn't run in that cell, and its energies at those charges are given the same changes. Any other charge takes the change of the nearest one that was repeated.", "As the Fermi level rises through the gap, the defect's charge goes from +1 to 0. (+1/0) lies 0.60 eV above the valence-band top and 2.48 eV below the conduction-band bottom. No negative state was found to be stable in the gap.", "Counting from the valence-band top, the study from r²SCAN's energies, in HSE06's gap of 2.4 eV, has (+1/0) at 0.76 eV; (0/−1) at 2.38 eV. That puts (+1/0) 1.66 eV and (0/−1) 0.04 eV below HSE06's conduction-band bottom.", "At a charge of 0, with four unpaired electrons and 95% of the atoms' spin on one Fe, it has 4 Se at 2.50 Å, where Zn had 4 Se at 2.45 Å. At a charge of +1, with five unpaired electrons and 86% of the atoms' spin on one Fe, it has 4 Se at 2.43 Å, where Zn had 4 Se at 2.45 Å.", "In DD-RSH-CAM some of the charge is in a band at a charge of +2, so that state is left out.", "The defect's own relaxation in DD-RSH-CAM gained 0.00 eV at +1, 0.01 eV at 0 and 0.01 eV at −1.", "At a charge of +1 the defect can capture an electron from the conduction-band bottom, which frees 2.48 eV. The atoms then move, by 1.8 amu^½ Å in mass-weighted distance, and give 0.30 eV to phonons, so the emission peaks at 2.18 eV. Of that relaxation, 0.10 eV is the correction for the cell's size, mostly for the ions' polarisation beyond it. The motion and its forces are only those within the cell. By the forces that set off that motion, the phonons' mean energy is 27 meV, and so the Huang–Rhys factor is 11. That makes the band 0.21 eV wide at half its height in the cold, and 0.31 eV at 300 K. The two states' parabolas cross 3.9 eV up, which is the classical barrier to capture without light. Any error in DD-RSH-CAM's gap passes into these energies. Stiff modes rule the phonons' mean energy, so the Huang–Rhys factor is a lower bound. This isn't the light of a transition within Fe's own d or f shells, which wasn't calculated. This hybrid's light, as it's calculated here, wasn't checked against measurement.", "Where Fe has a partly filled d or f shell, its levels are less sure, since its starting structures and spins come from semilocal functionals, and a hybrid too can misplace such a shell."]}, "run_times": ["HSE06 single point, with a search for lower states, in our DFT code (54 atoms): 13 s on one H200.", "HSE06 relaxation, with a search for lower states, in our DFT code (54 atoms): 11 s on one H200.", "HSE06 band edges of the host in our DFT code (2 atoms): 9 s on 16 vCPUs (Intel Xeon).", "HSE06 relaxation, with a search for lower states, in our DFT code, 5 runs (54 atoms): 723 to 2,112 s each on 8 vCPUs (Intel Xeon).", "DD-RSH-CAM single point, with a search for lower states, in our DFT code (54 atoms): 21 s on one H200.", "DD-RSH-CAM relaxation, with a search for lower states, in our DFT code (54 atoms): 12 s on one H200.", "DD-RSH-CAM band edges of the host in our DFT code (2 atoms): 11 s on 16 vCPUs (Intel Xeon).", "DD-RSH-CAM relaxation, with a search for lower states, in our DFT code, 5 runs (54 atoms): 1,479 to 4,163 s each on 8 vCPUs (AMD EPYC, Intel Xeon).", "HSE06 single point, with a search for lower states, in our DFT code (54 atoms): 796 s on 8 vCPUs (AMD EPYC).", "DD-RSH-CAM single point, with a search for lower states, in our DFT code (54 atoms): 2,301 s on 8 vCPUs (AMD EPYC).", "HSE06 single point of a reference in our DFT code, 2 runs (1 to 2 atoms): 23 to 43 s each on 8 vCPUs (AMD EPYC).", "r²SCAN single point, with a search for lower states, in our DFT code, 4 runs (54 atoms): 44 to 464 s each on 8 vCPUs (AMD EPYC, Intel Xeon).", "r²SCAN single point of a reference in our DFT code, 2 runs (1 to 2 atoms): 4 to 8 s each on 8 vCPUs (AMD EPYC)."]}